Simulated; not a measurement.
{"formula": "NaTl3In2Cl6", "space_group": "C2/m", "property": "band gap", "method": {"name": "HSE06, without phonons or spin–orbit coupling, but for the values that name the coupling", "program": "dft", "known_error": "In our tests on 150 semiconductors to which it gave 1 to 4 eV, HSE06 missed the measured gap by 0.3 eV on average, and was up to about 1 eV too narrow in ionic ones."}, "notes": ["The change that spin–orbit coupling makes to the gap is from HSE06 made self-consistent with it.", "In our tests on five halides of Tl or Pb, HSE06's gap with the coupling was 0.4 to 1.0 eV narrower than the measured one.", "Coordinates of k are in the reciprocal axes of the conventional cell."], "structure": {"cell": {"a": 7.928, "b": 12, "c": 7.546, "beta": 105.09}, "sites": [["Na", "2a", 0, 0, 0], ["Tl", "2d", 0, 0.5, 0.5], ["Tl", "4h", 0, 0.1887, 0.5], ["In", "4g", 0, 0.3488, 0], ["Cl", "4i", 0.2001, 0, 0.7134], ["Cl", "8j", 0.2107, 0.1598, 0.2061]], "relaxed_in": "r²SCAN+rVV10", "starting_structure": "a calculated one from the Alexandria database"}, "values": {"band_gap_eV": 2.32, "gap_type": "indirect, but nearly direct", "valence_top_at": "zone-boundary point k = (0.5, 0.5, −0.5)", "conduction_bottom_at": "Γ", "least_direct_gap_eV": 2.35, "least_direct_gap_at": "zone-boundary point k = (0.5, 0.5, −0.5)", "band_gap_with_spin_orbit_eV": 2.21, "gap_type_with_spin_orbit": "direct, or nearly so", "least_direct_gap_with_spin_orbit_eV": 2.21}, "ground_state": {"method": "r²SCAN+rVV10", "program": "dft", "energy_above_hull_meV_per_atom": 66, "band_gap_eV": 1.89, "band_gap_with_spin_orbit_eV": 1.79, "magnetic_order": "none"}, "run_times": {"this_property": ["HSE06 single point with band energies, 2 runs (12 atoms, bands at 2 k-points): 19 s (18 k-points) and 28 s (24 k-points) on 16 vCPUs (Intel Xeon).", "HSE06+SOC single point with band energies (12 atoms, 18 k-points, bands at 2 k-points): 2.7 min on 16 vCPUs (Intel Xeon).", "Together these used 56 vCPU-minutes."]}}